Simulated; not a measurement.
{"formula": "Zn4Ga5Al2", "space_group": "C2/m", "property": "optical response and colour of a metal", "method": {"name": "r²SCAN", "program": "dft", "known_error": "In our tests on 21 metals, its reflectance near 633 nm missed the measured one by 4 percentage points in the median, but by 19 to 28 in copper, TiN and AuAl₂, and in an earlier test by 38 in VN."}, "notes": ["The spectrum is that of independent particles, without local fields or spin–orbit coupling. The free electrons' damping isn't calculated, but taken as 0.1 eV. The transitions between bands are smeared by 0.1 eV, and their lifetimes, which would smooth peaks and dips, are left out.", "A reflectance is a flat surface's at normal incidence, and the colour is that of its mirror reflection in daylight. They and ε are means over polarisations. The film is free-standing and has that mean ε, and the sunlight is AM1.5G. The sphere is far smaller than the wavelength, and a value for a range is a mean over photon energy.", "The lowest plasmon is taken as the first energy at which ε₁ rises through zero with an ε₂ under 2, or under 5 if that zero is sharp. The strongest peak of energy loss can lie far higher. Over 8 eV ε₁ often grazes zero, so the plasmon can be many eV wide, and another zero could have counted. Its energy hasn't been tested against measurement."], "structure": {"cell": {"a": 22.053, "b": 2.936, "c": 6.091, "beta": 107.98}, "sites": [["Zn", "4i", 0.38, 0, 0.8598], ["Zn", "4i", 0.4626, 0, 0.2908], ["Ga", "2a", 0, 0, 0], ["Ga", "4i", 0.2567, 0, 0.699], ["Ga", "4i", 0.3317, 0, 0.1866], ["Al", "4i", 0.0878, 0, 0.4419]], "relaxed_in": "r²SCAN", "starting_structure": "a calculated one from the Alexandria database"}, "values": {"unscreened_plasma_energy_of_free_electrons_eV": 7.52, "least_unscreened_plasma_energy_over_polarisations_eV": 6.36, "polarisation_of_plasmon_and_onset": "in the direction in which the crystal conducts best", "lowest_plasmon_eV": 13.67, "interband_onset_eV": null, "reflectance_percent": {"450 nm": 84, "550 nm": 83, "633 nm": 83, "650 nm": 83}, "permittivity_at_633_nm": {"ε1": -39, "ε2": 34}, "interband_ε2": {"0.5 eV": 176, "0.75 eV": 110, "1 eV": 81, "1.25 eV": 61, "1.5 eV": 50, "2 eV": 32, "3 eV": 11, "5 eV": 2.0}, "plasmonic_quality_−ε1/ε2_at_633_nm": 1.1, "colour_CIELAB": {"L*": 93, "a*": 0, "b*": -1, "C*": 1}, "sunlight_absorbed_by_an_opaque_piece_percent": 16, "daylight_through_a_10_nm_film_percent": 9, "width_of_hyperbolic_range_eV": 0.0, "absorption_of_a_small_sphere_in_water_um2_per_um3": {"400 to 700 nm": 4.4, "700 to 1350 nm": 1.5}, "mean_interband_ε2_from_800_to_2500_nm": 87}, "ground_state": {"method": "r²SCAN", "program": "dft", "energy_above_hull_meV_per_atom": 100, "magnetic_order": "none"}, "notes_on_the_results": {"notes": ["The free electrons' plasma energy is 7.52 eV (8.2 along b, 7.9 nearly perpendicular to the bc plane and 6.4 at 9° from c). The plasmon is given for light polarised in the direction in which the crystal conducts best. With the transitions between bands, the lowest plasmon lies at 13.67 eV, where that polarisation's ε₁ rises through zero and ε₂, with the free electrons' part, is 0.27.", "For light polarised in the direction in which the crystal conducts best, the ε₂ of the transitions between bands is already over 1 at 0.3 eV, the lowest energy that is looked at, so no onset is given. A clear window, in which it stays under 1 just above the plasmon, is looked for only where the plasmon lies under 5 eV.", "At 633 nm, by axis, ε is −47 + 25i along b, −43 + 33i at 32° from a and −27 + 46i at 14° from c. Depending on the polarisation, the reflectance runs from 76 to 88%, a contrast of 11 points by the unrounded values.", "The absorption of a small sphere of it in water has no strong, clear peak between 0.5 and 5 eV, but rises to 45 μm² per μm³ by 5 eV. The sphere's plasmon needs ε₁ near −3.5 and a small ε₂."]}, "run_times": {"this_property": ["r²SCAN single point with independent-particle optics (11 atoms, 405 k-points, 119 bands, k·p interpolation between the k-points): 55 s on 16 vCPUs (AMD EPYC)."]}}